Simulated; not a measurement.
{"formula": "Sr2Pd4AuGe3", "space_group": "P-4m2", "property": "orbital make-up of the electronic states", "method": {"name": "r²SCAN, with Löwdin's projections of the states", "program": "our DFT code", "known_error": "In our tests on 61 crystals, our DFT code and VASP agreed within 0.05 eV on a centre and 1 point on a share nine times in ten, but another choice of orbitals often changes a share by 10 to 60% of itself, and typically moves a centre by 0.1 eV, or by 0.3 for an early metal's d and 0.7 for a metal's p."}, "notes": ["Our DFT code projects the states on free atoms' orbitals, made orthogonal by Löwdin's method, and our own script averages over energy, so counts and shares are approximate.", "A shell's centre is the mean energy of the middle 80% of its filled states, over all its element's atoms, and its marks are the means around their 10% and 90% points. Its count includes its share of the bonds, so a formally empty shell has one too.", "Energies are from the Fermi level, and states are counted down to −12 eV, or −17 for Ge 4s and Ge 4p. A shell may have gaps between its marks, so its centre is a mean and needn't be a level. Weight in a distant band can pull a mark far out, and the centre too.", "Densities of states are of both spins, and are converged to about 5%, except beside narrow peaks and in dips. Those at the Fermi level are averaged over about 0.1 eV, so beside a steep edge they take in its tail.", "The rest of the states lies in shells that aren't named, such as most elements' outer s, or in no orbital, as between the atoms. Most metals' empty p shells aren't projected on, so their neighbours' counts and shares take in part of that weight.", "The empty d shell of Sr is projected on for the shares, and not for the counts.", "The d shell of Sr is wide enough to take in part of the neighbours' states, so its weight at the Fermi level can be too high.", "These states are calculated without spin–orbit coupling, which would split Au 5d."], "values": {"filled_shells": {"Pd 4d": {"electrons_per_atom": 9.4, "centre_eV": -3.33, "lower_mark_eV": -4.9, "upper_mark_eV": -1.8}, "Au 5d": {"electrons_per_atom": 9.8, "centre_eV": -4.45, "lower_mark_eV": -5.3, "upper_mark_eV": -2.1}, "Ge 4s": {"electrons_per_atom": 1.6, "centre_eV": -8.74, "lower_mark_eV": -9.8, "upper_mark_eV": -2.6}, "Ge 4p": {"electrons_per_atom": 3.0, "centre_eV": -3.05, "lower_mark_eV": -5.3, "upper_mark_eV": -0.4}}, "states_at_the_fermi_level_per_eV_per_atom": 0.45, "mean_states_per_eV_per_atom_in_ranges_from_the_fermi_level": {"−1.5 to 0 eV": 0.48, "−0.3 to 0 eV": 0.48, "0 to 0.3 eV": 0.47, "0 to 1.5 eV": 0.41}, "shares_at_the_fermi_level_percent": {"Ge 4p": 42, "Pd 4d": 25, "Sr 4d": 17, "Ge 4s": 3, "Au 5d": 2, "the rest": 11}, "states_at_the_fermi_level_per_eV_per_atom_of_its_element": {"Sr 4d": 0.38, "Pd 4d": 0.28, "Au 5d": 0.11, "Ge 4s": 0.046, "Ge 4p": 0.62}}, "structure": {"cell": {"a": 4.418, "c": 10.331}, "sites": [["Sr", "2g", 0, 0.5, 0.2548], ["Pd", "1a", 0, 0, 0], ["Pd", "1b", 0.5, 0.5, 0], ["Pd", "2g", 0, 0.5, 0.6457], ["Au", "1c", 0.5, 0.5, 0.5], ["Ge", "1d", 0, 0, 0.5], ["Ge", "2g", 0, 0.5, 0.8825]], "relaxed_in": "r²SCAN", "starting_structure": "a calculated one from the Alexandria database"}, "ground_state": {"method": "r²SCAN", "program": "our DFT code", "energy_above_hull_meV_per_atom": 51, "magnetic_order": "none"}, "notes_on_the_results": {"notes": ["Within 1.5 eV of the Fermi level the density of states, per eV and atom and averaged over about 0.1 eV, is highest (0.67) at −1.45 eV. Within 1.5 eV of the Fermi level it is lowest (0.33) at the upper end of that range."]}, "run_times": {"this_property": ["Our DFT code, r²SCAN single point with density of states, 2 runs (10 atoms, 256 k-points, 1,575-point k-mesh for the density of states): 35 to 43 s each on 16 vCPUs (AMD EPYC).", "Of these, the runs added for the analysis of the shells (methods run: r²SCAN) used 9.3 vCPU-minutes.", "Of these, the runs added for the analysis of the Fermi level (methods run: r²SCAN) used 11 vCPU-minutes.", "A calculation may also rest on runs that weren't added for it."]}}